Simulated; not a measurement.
{"formula": "La8Ru3Ir", "space_group": "Cm", "property": "Mössbauer parameters", "of": {"nucleus": "193Ir"}, "method": {"name": "r²SCAN", "program": "dft", "known_error": "These runs use's own PAW data, which differ from the ground state's."}, "notes": ["Spin–orbit coupling is left out, which can move the gradients at and beside Ir. In our tests it moved some heavy elements' by next to nothing, and Bi's in Bi₂Se₃ by over half."], "structure": {"cell": {"a": 17.304, "b": 5.651, "c": 9.196, "beta": 108.26}, "sites": [["La", "2a", 0, 0, 0], ["La", "2a", 0.0977, 0, 0.6662], ["La", "2a", 0.2064, 0, 0.355], ["La", "2a", 0.3081, 0, 0.005], ["La", "2a", 0.428, 0, 0.676], ["La", "2a", 0.5345, 0, 0.3202], ["La", "2a", 0.774, 0, 0.6951], ["La", "2a", 0.8828, 0, 0.3424], ["Ru", "2a", 0.0549, 0, 0.3038], ["Ru", "2a", 0.2571, 0, 0.7226], ["Ru", "2a", 0.953, 0, 0.7141], ["Ir", "2a", 0.3642, 0, 0.323]], "relaxed_in": "r²SCAN", "starting_structure": "a calculated one from the Alexandria database"}, "values": {"sites": {"Ir": {"isomer_shift_mm_per_s": 3.53, "quadrupole_splitting_mm_per_s": 1.95, "Vzz_1e21_V_per_m2": 11.8, "asymmetry": 0.64, "Vzz_axis": "along b (towards a neighbouring La)"}}}, "ground_state": {"method": "r²SCAN", "program": "dft", "energy_above_hull_meV_per_atom": 87, "magnetic_order": "none"}, "notes_on_the_results": {"notes": ["The parameters are for atoms at rest. Velocities are for the γ ray of 73 keV. The splitting has the sign of eQVzz, for the ground level's tabulated quadrupole moment Q of +751 mb (Stone, IAEA, INDC(NDS)-0833, 2021).", "By Löwdin's projections in the DFT code, Ir's d orbitals hold 8.11 electrons, and dxy + dx²−y² − (dxz + dyz)/2 − dz² is −0.02, with z along the axis of Vzz. These counts move charge from anions to cations, so they compare only between sites with like neighbours, and to about 0.03 electron. A positive imbalance makes Vzz more positive, but uneven p orbitals, which aren't counted, often outweigh it.", "The isomer shift is against Ir metal, from the density at the nucleus by a straight line that is fitted to the measured shifts of 7 sites. So few sites make the known error itself unsure, and five of them are complex ions, which we calculated in salts of our own choice."]}, "run_times": {"this_property": ["r²SCAN single point with electric field gradients (12 atoms, 525 k-points): 91 s on 16 vCPUs (Intel Xeon).", "r²SCAN single point with electric field gradients on a coarser k-mesh as a check (12 atoms, 225 k-points): 2.2 min on 4 vCPUs (Intel Xeon).", "r²SCAN single point (12 atoms, 225 k-points): 29 s on 16 vCPUs (AMD EPYC).", "Together these used 41 vCPU-minutes."]}}